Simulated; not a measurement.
{"formula": "Sr2LaNbN4", "space_group": "Pmn2_1", "property": "refractive index and optical absorption", "method": {"name": "r²SCAN by independent particles, moved to HSE06's gap, without excitons, local fields, phonons or spin–orbit coupling", "program": "dft", "known_error": "In our tests on 54 crystals with direct gaps over 1.2 eV, it missed the refractive index measured below the gap by 3% on average, while Abbe numbers were about a quarter too high, and absorption near the edge was often only half the measured."}, "notes": ["r²SCAN misplaces the f levels of La, so the transitions from or to them are unreliable.", "The onsets share the error of HSE06's gap. In our tests on 150 semiconductors to which it gave 1 to 4 eV, HSE06 missed the measured gap by 0.3 eV on average, and was up to about 1 eV too narrow in ionic ones.", "Coordinates of k are in the reciprocal axes of the conventional cell.", "The remaining notes are on the crystal's structure and ground state.", "The gap in r²SCAN is typically 20 to 30% too narrow, by our tests."], "structure": {"cell": {"a": 7.767, "b": 7.113, "c": 5.64}, "sites": [["Sr", "4b", 0.2448, 0.1664, 0], ["La", "2a", 0, 0.3614, 0.494], ["Nb", "2a", 0, 0.6736, 0.9693], ["N", "2a", 0, 0.4047, 0.0546], ["N", "2a", 0, 0.6668, 0.6284], ["N", "4b", 0.2191, 0.8053, 0.0438]], "relaxed_in": "r²SCAN", "starting_structure": "a calculated one from the Alexandria database"}, "values": {"refractive_index_at_long_wavelengths": 2.35, "electronic_permittivity": 5.54, "refractive_index_at_589_nm": 2.49, "refractive_index_at_589_nm_by_polarisation": {"along a": 2.55, "along b": 2.46, "along c": 2.46}, "birefringence_at_long_wavelengths": 0.064, "birefringence_at_589_nm": 0.096, "abbe_number": null, "onset_of_direct_absorption_at_1_per_μm_eV": 3.13, "onset_above_band_gap_eV": 0.42, "onset_of_direct_absorption_at_10_per_μm_eV": 3.5, "direct_absorption_at_589_nm_per_μm": 0, "efficiency_of_an_ideal_solar_cell_0.5_μm_thick_by_direct_absorption_percent": 3.4}, "ground_state": {"method": "r²SCAN", "program": "dft", "energy_above_hull_meV_per_atom": 21, "magnetic_order": "none"}, "notes_on_the_results": {"notes": ["Every transition is moved up by 0.64 eV, which makes the least direct gap 2.74 eV, as in HSE06. The band gap in HSE06 is 2.71 eV, and without phonons nothing is absorbed between the two.", "The transition across r²SCAN's least direct gap, at the zone-boundary point k = (0, 0.5, 0), is forbidden or nearly so: its Kane energy 2|p|²/m is under 0.01 eV. The first transition at that point whose mean Kane energy is 1 eV or more lies 1.31 eV higher.", "Direct absorption that is under 1 per μm, but can still matter in a thick piece, begins at the least direct gap of 2.74 eV.", "Some polarisation reaches 1 per μm at 3.05 eV, and at 3.21 eV all of them do, a spread of 0.16 eV. By axis, it is first reached at 3.05 eV along a, 3.21 eV along b and 3.07 eV along c.", "Up to 10 eV, the mean ε₂, smoothed, has a peak of 8.0 at 5.5 eV.", "The mean index rises by 0.1211 from 656 to 486 nm, for an Abbe number of 12.3, which doesn't count, since the crystal absorbs at or near those wavelengths.", "Sunlight (AM1.5G) offers 3.9 mA/cm² above the band gap of 2.71 eV, of which a film 500 nm thick on a mirror, with no reflection at its front, absorbs 1.6. With only the radiative loss of a perfect absorber with that gap, a film's efficiency would be 3.4%."]}, "run_times": {"this_property": ["HSE06 single point with band energies (16 atoms, 36 k-points, bands at 6 k-points): 30 s on 16 vCPUs (AMD EPYC).", "r²SCAN single point with independent-particle optics, 2 runs (16 atoms, 54 k-points): 41 s (1 k-point for the optics, 80 empty bands) and 9.5 min (115 empty bands) on 4 vCPUs (AMD EPYC).", "Together these used 49 vCPU-minutes."]}}